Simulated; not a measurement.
{"formula": "CsNaCdSe2", "space_group": "I-4m2", "property": "spin–orbit splittings at the band edges", "method": {"name": "r²SCAN with spin–orbit coupling", "program": "dft", "known_error": "In our tests on 11 semiconductors with no atom heavier than tellurium, r²SCAN's split-off energies were typically 5% under the measured ones (in Carrier and Wei, arXiv:cond-mat/0403409), while its gaps are usually too narrow, and its spin splittings have had only one test against measurement (Sakano et al., arXiv:1205.3005)."}, "notes": ["The bands, and so the gap, were made self-consistent with spin–orbit coupling, with no atom moved.", "The remaining notes are on the crystal's structure and ground state.", "The gap in r²SCAN+rVV10 is typically 20 to 30% too narrow, by our tests."], "values": {"r²SCAN_gap_without_the_coupling_eV": 1.85, "r²SCAN_gap_with_the_coupling_eV": 1.78, "valence_top_at": "Γ", "conduction_bottom_at": "Γ", "valence_split_off_energy_eV": 0.36, "valence_spin_splitting_meV": 0, "valence_spin_splitting_coefficient_α_eV_Å": "under 0.05", "conduction_spin_splitting_meV": 0, "conduction_spin_splitting_coefficient_α_eV_Å": 0.07}, "structure": {"cell": {"a": 4.53, "c": 14.629}, "sites": [["Cs", "2a", 0, 0, 0], ["Na", "2c", 0, 0.5, 0.25], ["Cd", "2d", 0, 0.5, 0.75], ["Se", "4e", 0, 0, 0.3568]], "relaxed_in": "r²SCAN+rVV10", "starting_structure": "a calculated one from the Alexandria database"}, "ground_state": {"method": "r²SCAN+rVV10", "program": "dft", "energy_above_hull_meV_per_atom": 0, "magnetic_order": "none"}, "notes_on_the_results": {"notes": ["Without the coupling, the valence edge at Γ has three levels within 187 meV. With it, the second pair of levels there lies 145 meV lower than the first, and the third 461 meV lower. That fits one threefold level which the crystal field has split, with a split-off energy of 362 meV, though the levels' orbitals weren't examined.", "Without the coupling, the conduction edge isn't a threefold level that lies clear of the other bands, so it gets no split-off energy.", "Spins at the valence edge: the band's two branches lie within 1 meV of each other. Near Γ they have no splitting that is linear in k, or one with a coefficient under 0.05 eV Å. The fit gives about 0.013, which is too small to be resolved here.", "Spins at the conduction edge: the band's two branches lie within 1 meV of each other. Near Γ they part by 2αk, with a linear coefficient α of 0.07 eV Å across [0 0 1] and next to nothing along it. The spins turn the opposite way to k as k goes round the point, in Dresselhaus's pattern. Their component along any one axis makes up at most 50% of their squared length, with each direction of k weighted by its splitting squared. Rashba's pattern makes up 0% of the spins' squared length, with the same weights."]}, "run_times": {"this_property": ["r²SCAN single point, 2 runs (5 atoms): 6 s (75 k-points) and 12 s (243 k-points) on 4 vCPUs (Intel Xeon).", "r²SCAN single point with band energies, 2 runs (5 atoms, 75 k-points): 9 s (bands at 3 k-points) and 12 s (bands at 54 k-points) on 4 vCPUs (Intel Xeon).", "r²SCAN+SOC single point with band energies (5 atoms, 75 k-points, with a search for the band edges over many further k-points): 8 s on 16 vCPUs (AMD EPYC).", "Together these used 4.7 vCPU-minutes."]}}